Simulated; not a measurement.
{"formula": "LiBF4·H2O", "space_group": "Pnna", "property": "core-level binding energy in X-ray photoemission", "of": {"line": "B 1s"}, "method": {"name": "HSE06 without the valence electrons' spin–orbit coupling, with a core electron taken out of one atom in a supercell of 144 atoms, and the valence electrons relaxed (ΔSCF)", "program": "dft", "known_error": "In our tests without moments, this calculation in HSE06 missed 25 measured lines of B to Ti by 0.45 eV on average, mostly on the low side."}, "notes": ["The hole leaves the supercell charged. The DFT code adds 0.97 eV for its periodic images, with the electrons' permittivity of 1.8 to 1.9 that it gives in r²SCAN.", "Counted from the valence band's top, an energy tells as much of that top as of the atom's charge, and a spectrum that is counted from the Fermi level would lie higher.", "The energies are the calculation's own, with no measured line to set their scale. In the supercell, the DFT code's search for a lower state of the electrons was off. Satellites, vibrations and surfaces are left out.", "The remaining notes are on the crystal's structure and ground state.", "The gap in r²SCAN is typically 20 to 30% too narrow, by our tests."], "structure": {"cell": {"a": 10.081, "b": 13.215, "c": 5.045}, "sites": [["Li", "4c", 0.25, 0, 0.0344], ["Li", "4d", 0.1315, 0.25, 0.25], ["H", "8e", 0.0314, 0.0999, 0.0305], ["H", "8e", 0.1234, 0.1465, 0.8222], ["B", "8e", 0.1284, 0.6252, 0.982], ["O", "8e", 0.1213, 0.1239, 0.0046], ["F", "8e", 0.0144, 0.6854, 0.9909], ["F", "8e", 0.127, 0.5573, 0.1945], ["F", "8e", 0.1302, 0.5713, 0.7416], ["F", "8e", 0.2419, 0.6862, 0.9959]], "relaxed_in": "r²SCAN", "starting_structure": "a calculated one from the Materials Project"}, "values": {"binding_energy_from_the_valence_band_top_eV": 189.76, "counted_from": "the valence band's top"}, "ground_state": {"method": "r²SCAN", "program": "dft", "energy_above_hull_meV_per_atom": 0, "magnetic_order": "none"}, "notes_on_the_results": {"notes": ["The same calculation in plain r²SCAN gives 191.21 eV. Part of that difference is the core's own, and alike in all of the element's crystals."]}, "run_times": {"this_property": ["HSE06 single point (72 atoms, 8 k-points): 29 s on 16 vCPUs (AMD EPYC).", "r²SCAN DFPT permittivity and Born charges with their ground state (72 atoms, 16 k-points, further k-points of its own for the field's response): 40 s on 16 vCPUs (AMD EPYC).", "pydefect, image-charge correction: 1 s on 4 vCPUs (Intel Xeon).", "HSE06 ΔSCF core-level binding energy from a ground state and a spin-polarised core-hole run (144 atoms, 4 k-points): 21 min on 32 vCPUs (AMD EPYC).", "r²SCAN single point (72 atoms, 8 k-points): 15 s on 4 vCPUs (AMD EPYC).", "r²SCAN ΔSCF core-level binding energy from a ground state and a spin-polarised core-hole run (144 atoms, 4 k-points): 1.8 min on 16 vCPUs (AMD EPYC).", "Together these used 12 vCPU-hours."]}}